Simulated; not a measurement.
{"formula": "Sr2AuAl7", "space_group": "P-4m2", "property": "optical response and colour of a metal", "method": {"name": "r²SCAN", "program": "dft", "known_error": "In our tests on 21 metals, its reflectance near 633 nm missed the measured one by 4 percentage points in the median, but by 19 to 28 in copper, TiN and AuAl₂, and in an earlier test by 38 in VN."}, "notes": ["The spectrum is that of independent particles, without local fields or spin–orbit coupling. The free electrons' damping isn't calculated, but taken as 0.1 eV. The transitions between bands are smeared by 0.1 eV, and their lifetimes, which would smooth peaks and dips, are left out.", "A reflectance is a flat surface's at normal incidence, and the colour is that of its mirror reflection in daylight. They and ε are means over polarisations. The film is free-standing and has that mean ε, and the sunlight is AM1.5G. The sphere is far smaller than the wavelength, and a value for a range is a mean over photon energy.", "The lowest plasmon is taken as the first energy at which ε₁ rises through zero with an ε₂ under 2, or under 5 if that zero is sharp. The strongest peak of energy loss can lie far higher. Over 8 eV ε₁ often grazes zero, so the plasmon can be many eV wide, and another zero could have counted. Its energy hasn't been tested against measurement."], "caution": "The crystal's structure or ground state is in some doubt; see the notes after the results.", "structure": {"cell": {"a": 4.367, "c": 11.392}, "sites": [["Sr", "2g", 0, 0.5, 0.2461], ["Au", "1a", 0, 0, 0], ["Al", "1b", 0.5, 0.5, 0], ["Al", "1c", 0.5, 0.5, 0.5], ["Al", "1d", 0, 0, 0.5], ["Al", "2g", 0, 0.5, 0.6382], ["Al", "2g", 0, 0.5, 0.8705]], "relaxed_in": "r²SCAN", "starting_structure": "a calculated one from the Alexandria database"}, "values": {"unscreened_plasma_energy_of_free_electrons_eV": 4.14, "least_unscreened_plasma_energy_over_polarisations_eV": 1.74, "polarisation_of_plasmon_and_onset": "across c", "lowest_plasmon_eV": 12.9, "interband_onset_eV": null, "reflectance_percent": {"450 nm": 61, "550 nm": 61, "633 nm": 58, "650 nm": 58}, "permittivity_at_633_nm": {"ε1": 2.8, "ε2": 29}, "interband_ε2": {"0.5 eV": 35, "0.75 eV": 39, "1 eV": 27, "1.25 eV": 26, "1.5 eV": 24, "2 eV": 29, "3 eV": 19, "5 eV": 4.5}, "colour_CIELAB": {"L*": 82, "a*": -1, "b*": -1, "C*": 1}, "sunlight_absorbed_by_an_opaque_piece_percent": 39, "daylight_through_a_10_nm_film_percent": 15, "width_of_hyperbolic_range_eV": 0.0, "absorption_of_a_small_sphere_in_water_um2_per_um3": {"400 to 700 nm": 11, "700 to 1350 nm": 5.0}, "mean_interband_ε2_from_800_to_2500_nm": 30}, "ground_state": {"method": "r²SCAN", "program": "dft", "energy_above_hull_meV_per_atom": 44, "magnetic_order": "none"}, "notes_on_the_results": {"notes": ["The free electrons' plasma energy is 4.14 eV (4.9 across c and 1.7 along c). The plasmon is given for light polarised across c, where the crystal conducts best. That polarisation's ε₁ first rises through zero at 1.27 eV, but with an ε₂ of 19 that is too damped to count as a plasmon. The lowest zero that is sharp, or has little loss, is the plasmon at 12.90 eV.", "Up to 8 eV, the mean ε₂ of the transitions between bands has a local peak of 29 at 2.0 eV. For light polarised across c, the ε₂ of the transitions between bands is already over 1 at 0.3 eV, the lowest energy that is looked at, so no onset is given. A clear window, in which it stays under 1 just above the plasmon, is looked for only where the plasmon lies under 5 eV.", "At 633 nm, depending on the polarisation, it reflects 59% across c and 57% along c, a contrast of 2 points.", "The absorption of a small sphere of it in water has no strong, clear peak between 0.5 and 5 eV, but rises to 107 μm² per μm³ by 5 eV. The sphere's plasmon needs ε₁ near −3.5 and a small ε₂.", "From 0.3 eV, the lowest energy that is looked at, to 1.27 eV, ε₁ is negative for one polarisation and positive for another. But to count as hyperbolic it has to be larger in size than ε₂ in both, and no such range is 0.05 eV wide. Within that stretch it comes nearest at 0.46 eV, where ε is −81 + 62i across c and 31 + 33i along c.", "The remaining notes are on the crystal's structure and ground state.", "The crystal lies 44 meV per atom above another structure of this formula, one built by analogy with a form of La₂AuGa₇, in space group P4mm."]}, "run_times": {"this_property": ["r²SCAN single point with independent-particle optics (10 atoms, 294 k-points, 147-point k-mesh for the optics, 103 bands, k·p interpolation between the k-points): 64 s on 4 vCPUs (Intel Xeon)."]}}